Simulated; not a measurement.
{"formula": "CaMgZn10", "space_group": "Pmmm", "property": "plasma frequency and Fermi velocity", "method": {"name": "r²SCAN", "program": "The DFT code and BoltzTraP2 26.3.1", "known_error": "In our tests on 28 metals, its plasma frequencies missed the measured ones by 13% in the median and were mostly too high, most of all in the magnets Fe and FeSn, at 1.7 and 2.6 times the measured."}, "notes": ["BoltzTraP2 interpolated the bands from 1215 irreducible k-points. The sums over the Fermi surface are at 300 K, without spin–orbit coupling. The plasma frequency is Drude's, unscreened. All electrons are taken to have one mean free path λ, which isn't calculated. Correlations that make electrons heavier are left out."], "values": {"plasma_frequency_eV": 5.81, "rms_fermi_velocity_1e5_m_per_s": 8.88, "resistivity_times_mean_free_path_1e-16_ohm_m2": 14.0, "lowest_plasma_frequency_eV": 5.27, "highest_plasma_frequency_eV": 6.59, "resistivity_times_mean_free_path_along_best_axis_1e-16_ohm_m2": 12.1, "resistivity_times_mean_free_path_along_worst_axis_1e-16_ohm_m2": 15.9}, "structure": {"cell": {"a": 4.197, "b": 5.182, "c": 9.089}, "sites": [["Ca", "1a", 0, 0, 0], ["Mg", "1g", 0, 0.5, 0.5], ["Zn", "1d", 0.5, 0, 0.5], ["Zn", "1f", 0.5, 0.5, 0], ["Zn", "2q", 0, 0, 0.3437], ["Zn", "2r", 0, 0.5, 0.1817], ["Zn", "4v", 0.5, 0.247, 0.2477]], "relaxed_in": "r²SCAN", "starting_structure": "a calculated one from the Alexandria database"}, "ground_state": {"method": "r²SCAN", "program": "dft", "energy_above_hull_meV_per_atom": 62, "magnetic_order": "none"}, "notes_on_the_results": {"notes": ["The plasma frequency is 6.59 eV along a, 5.48 along c and 5.27 along b, with a root mean square of 5.81. On their own k-mesh, these sums have 0.27 states per eV and atom at the Fermi level.", "The resistivity times λ is 12.1 × 10⁻¹⁶ Ω m² along a, 14.7 along c and 15.9 along b, with a harmonic mean of 14.0."]}, "run_times": {"this_property": ["r²SCAN single point with band energies, 8 runs (12 atoms, 252 k-points): from 10 s (bands at 80 k-points) to 25 s (bands at 607 k-points) on 16 vCPUs (AMD EPYC), summing to 2.7 min.", "BoltzTraP2, band interpolation and Boltzmann transport, 4 runs (12 atoms): from 13 s (7 bands, 180 irreducible k-points) to 24 s (8 bands, 1,215 irreducible k-points) on 4 vCPUs (Intel Xeon), summing to 69 s.", "Together these used 48 vCPU-minutes."]}}